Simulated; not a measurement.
{"formula": "Zr2Ni2InBi", "space_group": "I-42d", "property": "dielectric response", "method": {"name": "r²SCAN perturbation theory, at 0 K", "program": "dft", "known_error": "In our tests of r²SCAN on salts of Pb or Bi, without spin–orbit coupling, the static permittivity was typically 17% from the measured one and up to 68% (12 crystals), and the electronic permittivity was typically 26% too low where it was over 10 (6 crystals)."}, "notes": ["The indices and the reflectance, at normal incidence, hold well below the gap and above the vibrations, and the polarisability is by Clausius and Mossotti's relation. A single permittivity is a mean over directions, and the single index and the reflectance follow from the mean electronic permittivity. The principal indices are listed lowest first, and the birefringence is their spread.", "Tensors have x along a and y in the plane of a and b, and a Born tensor is that of the atom at its site's listed position, with a row for each direction of the field.", "The listed frequencies are harmonic, at Γ and transverse, with each degenerate set given once. Stability away from Γ wasn't calculated.", "The static permittivity is for a cell that keeps its shape, so it leaves out any part from a piezoelectric strain.", "The remaining notes are on the crystal's structure and ground state.", "Without spin–orbit coupling, the gap in r²SCAN of a compound of Pb, Bi or Po can be far wider than the real one, as it is in PbTe and Bi₂Te₃."], "caution": "Some of these results are doubtful; see the notes after them.", "structure": {"cell": {"a": 6.171, "c": 12.371}, "sites": [["Zr", "8c", 0, 0, 0.2443], ["Ni", "8d", 0.2502, 0.25, 0.125], ["In", "4a", 0, 0, 0], ["Bi", "4b", 0, 0, 0.5]], "relaxed_in": "r²SCAN", "starting_structure": "a calculated one from the Open Quantum Materials Database"}, "values": {"static_permittivity": 27.0, "electronic_permittivity": 21.3, "ionic_permittivity": 5.65, "refractive_index": 4.62, "principal_refractive_indices": [4.618, 4.618, 4.624], "birefringence": 0.006, "reflectance_below_the_gap": 0.415, "electronic_polarisability_Å3_per_formula_unit": 24.5, "static_permittivity_tensor": [[27.0, 0, 0], [0, 27.0, 0], [0, 0, 27.0]], "electronic_permittivity_tensor": [[21.3, 0, 0], [0, 21.3, 0], [0, 0, 21.4]], "born_charges_e": [{"site": "Zr", "mean": 2.68, "tensor": [[2.8, 0.5, 0], [0.45, 2.58, 0], [0, 0, 2.65]]}, {"site": "Ni", "mean": -3.64, "tensor": [[-3.66, 0, 0], [0, -3.64, -0.17], [0, -0.49, -3.61]]}, {"site": "In", "mean": 0.79, "tensor": [[0.83, 0.11, 0], [-0.11, 0.83, 0], [0, 0, 0.71]]}, {"site": "Bi", "mean": 1.12, "tensor": [[1.08, -0.18, 0], [0.18, 1.08, 0], [0, 0, 1.2]]}], "infrared_active_frequencies_cm-1": [83, 89, 97, 116, 163, 169, 180, 183, 207, 211, 213, 213, 218, 219], "permittivity_that_each_adds": [0.01, 0.0, 0.01, 0.01, 0.05, 0.0, 0.02, 0.0, 0.37, 0.0, 0.24, 1.08, 3.09, 0.76], "other_optical_frequencies_cm-1": [81, 123, 173, 174, 195, 195, 203, 218, 221], "highest_polar_longitudinal_frequency_cm-1": 244}, "ground_state": {"method": "r²SCAN", "program": "dft", "energy_above_hull_meV_per_atom": 0, "magnetic_order": "none"}, "notes_on_the_results": {"notes": ["The k-mesh may be coarse for the vibrations. It wasn't refined further, since a small error in their forces would change the static permittivity by under 4%.", "The least direct gap is only 0.54 eV in r²SCAN, whose gaps are usually too narrow, and spin–orbit coupling is left out, so the electronic permittivity and the figures that follow from it may be far off.", "Of the 5.65 that the ions add to the mean permittivity, 3.09 comes from the vibration at 218 cm⁻¹ (kinetic energy 58% Ni and 37% Zr), 1.08 from that at 213 cm⁻¹ (82% Ni) and 0.76 from that at 219 cm⁻¹ (74% Ni and 19% Zr). The lowest vibration that adds 0.1 or more is at 207 cm⁻¹ (63% Zr, 14% Bi, 12% Ni and 11% In), and adds 0.37. The polar vibrations' mean frequency, weighted by what each adds and taken over inverse squares, is 216 cm⁻¹.", "The lowest optical vibration's kinetic energy is 58% Bi, 28% Zr and 13% In, and the highest one's 60% Ni, 22% In and 18% Zr."]}, "run_times": {"this_property": ["r²SCAN DFPT Γ-point phonons, permittivity and Born charges with their ground state (12 atoms, 144 k-points, further k-points of its own for the field's response): 3.0 min on 16 vCPUs (Intel Xeon)."]}}